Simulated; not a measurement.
{"formula": "BaB2Se4", "space_group": "Cc", "property": "point defect", "of": {"defect": "Se on B's site", "site": ["B", "4a", 0.3109, 0.1352, 0.588]}, "method": {"name": "r²SCAN+rVV10 supercell at one k-point, searched from several starting structures in PBEsol, corrected for its size, and set against HSE06's band edges", "program": "VASP 6.6.1, with our DFT code for the band edges and the permittivity, and pydefect 0.10.1 for the correction"}, "notes": ["Charges from +3 to −3 were calculated, in a supercell of 56 atoms whose images lie 11.7 Å apart. There, at one mean-value k-point, away from Γ, VASP relaxed 31 defect structures with PBEsol, and then, with r²SCAN+rVV10, the best at each charge that the defect held. A relaxation stops, often at its first step in the second functional, once it is predicted to gain under 4 meV more in the first or 8 meV in the second, and that gain is counted. One that runs out of steps may have up to 50 meV left. The size correction (after Kumagai and Oba) uses a static permittivity of 9.0 to 10.7 by axis. Of two sites it is on the one that is lowest at a charge of +3, by 1.12 eV in PBEsol. Its other charges were started only there, and on another site its levels may differ.", "Only the nearest neighbours are listed, so longer bonds may be left out.", "The remaining notes are on the crystal's structure and ground state.", "The gap in r²SCAN+rVV10 is typically 20 to 30% too narrow, by our tests."], "caution": "Some of these results are doubtful; see the notes after them.", "values": {"stable_charges": null, "transition_levels": null, "formation_energy_with_fermi_level_at_valence_band_top_eV": null, "formation_energy_with_fermi_level_in_mid_gap_eV": null}, "structure": {"cell": {"a": 6.927, "b": 16.517, "c": 6.38, "beta": 112.34}, "sites": [["Ba", "4a", 0, 0.1556, 0], ["B", "4a", 0.0821, 0.4798, 0.9101], ["B", "4a", 0.3109, 0.1352, 0.588], ["Se", "4a", 0.105, 0.2191, 0.5301], ["Se", "4a", 0.2712, 0.4854, 0.7311], ["Se", "4a", 0.3088, 0.0475, 0.7906], ["Se", "4a", 0.4904, 0.1399, 0.4133]], "relaxed_in": "r²SCAN+rVV10", "starting_structure": "a guess, made by putting other elements into another crystal's structure, and relaxing or resizing it with learned potentials"}, "ground_state": {"method": "r²SCAN+rVV10", "program": "our DFT code", "energy_above_hull_meV_per_atom": 0, "magnetic_order": "none"}, "notes_on_the_results": {"notes": ["The band edges are HSE06's, by our DFT code, 2.9 eV apart. Aligned by the mean electrostatic potential, HSE06's valence-band top lies 0.29 eV below r²SCAN+rVV10's, and its conduction-band bottom 0.24 eV above r²SCAN+rVV10's, whose gap is 2.39 eV with the supercell's settings. Unless it is said below, a deep level stays put while those edges move, so its depth changes by that edge's shift.", "The defect's levels aren't settled, since at a charge of −3 the whole cell rearranged. Started from the same rearrangement, the perfect supercell gains nothing that matters in PBEsol, so the rearrangement is the defect's own, and reaches too far for this cell.", "The study goes on without counting those runs of the defect, so none of the numbers below is settled. As the Fermi level rises through the gap, the defect's charge goes from +1 to 0, then −1, then −2, then −3. (+1/0) isn't settled: it comes out 1.01 eV above the valence-band top and 1.91 eV below the conduction-band bottom, but would move towards the trapped hole's level by as much as that one is too deep. The crossing (+1/−1) doesn't depend on that, and lies 1.12 eV above the valence-band top. (0/−1) lies 1.22 eV above the valence-band top and 1.71 eV below the conduction-band bottom: its hole traps itself on a pair of Se that were 3.39 Å apart. That comes from the closed shell's own orbital, counted from the band edge, which avoids the self-interaction that spreads such a carrier. This level moves with that edge, so HSE06's shift is no part of its depth. (−1/−2) lies 2.02 eV above the valence-band top and 0.91 eV below the conduction-band bottom. (−2/−3) lies 2.17 eV above the valence-band top and 0.75 eV below the conduction-band bottom.", "At a charge of +1, it has 3 Se at 2.32 to 2.41 Å, where B had 3 Se at 1.92 to 1.96 Å, and lies 0.7 Å off the site. At a charge of −1, it has 3 Se at 2.41 to 2.72 Å, where B had 3 Se at 1.92 to 1.96 Å, and lies 0.6 Å off the site, and one Se atom has moved 1.4 Å away from the defect's site. At a charge of −2, with one unpaired electron and 79% of the atoms' spin on two Se, it has 3 Se at 2.44 to 2.92 Å, where B had 3 Se at 1.92 to 1.96 Å, and lies 1.0 Å off the site, and one Se atom has moved 1.4 Å away from the defect's site. At a charge of −3, it has 2 Se at 2.49 to 2.75 Å, where B had 3 Se at 1.92 to 1.96 Å (of which 2 Se are now 3.49 to 3.56 Å away), and lies 1.7 Å off the site, and one Se atom has moved 1.2 Å away from the defect's site. At a charge of 0 the defect has the trapped hole. It is shared by two Se, which close from 3.39 to 2.98 Å and hold 40% and 38% of its orbital.", "Formation energy, not settled: 1.31 eV with the Fermi level in mid-gap (0.54 eV at the valence-band top and −1.81 eV at the conduction-band bottom), under the conditions of growth that favour the defect most, with chemical potentials, counted from the elements at 0 K, of −0.12 eV for Se and −0.39 eV for B, in equilibrium with solid Ba₂B₄Se₁₃ from the Materials Project and solid Ba₇B₄Se₁₃ from the Materials Project. Under the conditions that favour it least, it costs 0.14 eV more. Where the energy is below zero, the defect would form until it had moved the Fermi level.", "At a charge of 0 the defect can capture an electron from the conduction-band bottom, which frees 1.71 eV. Its luminescence isn't settled, since its levels aren't, so these numbers are only for information. The atoms then move, by 5.9 amu^½ Å in mass-weighted distance, and give 0.72 eV to phonons, so the emission peaks at 0.98 eV. Of that relaxation, 0.16 eV is the correction for the cell's size, mostly for the ions' polarisation beyond it. The motion and its forces are only those within the cell. By the forces that set off that motion, the phonons' mean energy is 28 meV, and so the Huang–Rhys factor is 26. That makes the band 0.33 eV wide at half its height in the cold, and 0.48 eV at 300 K. The two states' parabolas cross 0.33 eV up, which is the classical barrier to capture without light. Any error in HSE06's gap passes into these energies.", "At a charge of +3, −1 and −3 at least one starting structure didn't settle, or rearranged the whole cell, and is left out.", "These further numbers aren't settled. Another state at a charge of −3 isn't counted, since the whole cell rearranged. If it is counted, then by r²SCAN+rVV10's own states, at +3, +2, +1, 0, −1, −2 and −3, without the trapped one, (−2/−3) lies 0.87 eV below the conduction-band bottom."], "on_the_method": {"known_error": "This sort of defect wasn't checked systematically, but donors' levels deeper than 0.1 eV were 0.4 eV from measured ones on average, and anion vacancies' 0.6 eV; formation energies were 0.5 eV off for Schottky and Frenkel pairs, nearly all in halides, and a like calculation of neutral oxygen vacancies was 0.8 eV off."}}, "run_times": {"this_property": ["Our DFT code, r²SCAN single point, 2 runs (14 atoms): 16 s (32 k-points) and 33 s (120 k-points) on 4 vCPUs (AMD EPYC).", "Our DFT code, r²SCAN single point with band energies (14 atoms, 32 k-points, bands at 80 k-points): 21 s on 16 vCPUs (AMD EPYC).", "Our DFT code, r²SCAN single point with band energies, 2 runs (14 atoms, 32 k-points): 22 s (bands at 15 k-points) and 26 s (bands at 25 k-points) on 4 vCPUs (AMD EPYC).", "Our DFT code, HSE06 single point with band energies (14 atoms, 32 k-points, bands at 3 k-points): 2.9 min on 16 vCPUs (AMD EPYC).", "Our DFT code, r²SCAN single point with band energies (14 atoms, 60 k-points, bands at 4 k-points): 22 s on 4 vCPUs (AMD EPYC).", "Our DFT code, r²SCAN DFPT Γ-point phonons, permittivity and Born charges with their ground state (14 atoms, 48 k-points, further k-points of its own for the field's response): 75 s on 16 vCPUs (AMD EPYC).", "pydefect, finite-size charge corrections, 42 runs: 2 to 3 s each on 4 vCPUs, summing to 96 s.", "Its runs, timed or not, include those on the perfect crystal, and any on an element, but not those behind its hull of competing phases."]}}